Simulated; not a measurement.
{"formula": "Eu3TiO6", "space_group": "Cmc2_1", "property": "Mössbauer parameters", "of": {"nucleus": "151Eu"}, "method": {"name": "r²SCAN", "program": "dft", "known_error": "In our tests its isomer shifts missed 26 measured ones by 1.3 mm/s on average, of a range of 14."}, "notes": ["The parameters are for atoms at rest. Velocities are for the γ ray of 21.54 keV. The coupling is eQVzz, for the ground level's tabulated quadrupole moment Q of +903 mb (Stone, IAEA, INDC(NDS)-0833, 2021). A site's number counts its element's sites in the structure's order.", "The isomer shift is against EuF₃, from the density at the nucleus by a straight line that is fitted to the measured shifts of 26 sites. It spreads the shifts of Eu(II) about half as widely again as they are measured. For Eu(III) it has held only in oxides and a fluoride. Beside Cl and Br, r²SCAN left that ion partly divalent, and its shift 4 mm/s too low. We haven't compared this nucleus's calculated couplings with measured ones.", "Spin–orbit coupling is left out, which can move the gradients at and beside Eu. In our tests it moved some heavy elements' by next to nothing, and Bi's in Bi₂Se₃ by over half.", "The gradients are those of the magnetic state, whose order, uneven filling of the orbitals or slight distortion can give a site a gradient or an asymmetry that the structure's symmetry forbids.", "In a metal, Eu that is really trivalent or of intermediate valence can come out too nearly divalent, with a shift that is several mm/s too low.", "The remaining notes are on the crystal's structure and ground state.", "r²SCAN can make the volume of a compound of divalent Eu 5% too small. It also binds trivalent Eu too weakly, by about 0.6 eV for each Eu atom beyond its usual error, in our test against measurement.", "r²SCAN can choose the wrong magnetic order in a metal."], "caution": "The crystal's structure or ground state is in some doubt; see the notes after the results.", "values": {"sites": {"Eu1": {"isomer_shift_mm_per_s": -2.5, "quadrupole_coupling_mm_per_s": null}, "Eu2": {"isomer_shift_mm_per_s": -3.3, "quadrupole_coupling_mm_per_s": null}}, "mean_isomer_shift_mm_per_s": -3.0}, "structure": {"cell": {"a": 9.162, "b": 11.585, "c": 5.614}, "sites": [["Eu", "4a", 0, 0.101, 0], ["Eu", "8b", 0.1958, 0.3973, 0.032], ["Ti", "4a", 0, 0.3059, 0.5712], ["O", "4a", 0, 0.2885, 0.2439], ["O", "4a", 0, 0.4528, 0.6884], ["O", "8b", 0.151, 0.2403, 0.7293], ["O", "8b", 0.1598, 0.013, 0.268]], "relaxed_in": "r²SCAN", "starting_structure": "a guess, made by putting other elements into another crystal's structure, and relaxing or resizing it with learned potentials"}, "ground_state": {"method": "r²SCAN", "program": "dft", "energy_above_hull_meV_per_atom": 0, "magnetic_order": "ferromagnetic", "kind_of_order_is_decided_in_this_method": false}, "notes_on_the_results": {"notes": ["At Eu1 the calculation gives a quadrupole coupling eQVzz of −6.12 mm/s, from Vzz = −4.87 at 52° to its shortest bond (to O) and η = 0.71, with Vzz in 10²¹ V/m².", "At Eu2 the calculation gives a quadrupole coupling eQVzz of −12.61 mm/s, from Vzz = −10.0 at 40° to its shortest bond (to O) and η = 0.66, with Vzz in 10²¹ V/m².", "No quadrupole coupling is given as a value, since the f shell isn't half full, and this calculation can't be relied on for which of its orbitals are filled.", "No hyperfine field is given, since in our tests at Eu and Gd its contact part was 3 to 8 times the whole measured field.", "The remaining notes are on the crystal's structure and ground state.", "Its Eu has a moment of about 6 μB, which marks it as trivalent, or nearly so. The real trivalent ion has no moment in its ground state, since its orbital moment, which is left out here, cancels its spin. r²SCAN also puts its one empty majority-spin 4f level at or just above the Fermi level, which closes any real gap or makes it far too narrow.", "The magnetic order is undecided, since the lowest states are too close to rank with confidence.", "r²SCAN puts europium's filled 4f states too high, which often closes a gap, and then makes its magnetic order unreliable. In that functional the crystal's electrons nearly fill whole bands, so the real one may well be a semiconductor."]}, "run_times": {"this_property": ["r²SCAN single point with electric field gradients, 2 runs (20 atoms, spin-polarised): 2.7 min (288 k-points) and 7.2 min (686 k-points) on 16 vCPUs (AMD EPYC)."]}}